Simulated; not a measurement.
{"formula": "SrZn2Ge2", "space_group": "I4/mmm", "property": "electron–phonon coupling and superconductivity", "method": {"name": "An attempt at harmonic phonons and their coupling to the electrons by linear response in r²SCAN, without spin–orbit coupling", "program": "dft", "known_error": "In our tests, several metals that have been made had an imaginary phonon in PBEsol, and of the 48 that didn't, three had one in r²SCAN."}, "values": {"electron_phonon_coupling_lambda": null, "superconducting_temperature_K": null}, "structure": {"cell": {"a": 4.394, "c": 10.498}, "sites": [["Sr", "2a", 0, 0, 0], ["Zn", "4d", 0, 0.5, 0.25], ["Ge", "4e", 0, 0, 0.3794]], "relaxed_in": "r²SCAN", "starting_structure": "a calculated one from the Materials Project"}, "ground_state": {"method": "r²SCAN", "program": "dft", "energy_above_hull_meV_per_atom": 0, "magnetic_order": "none"}, "notes_on_the_results": {"notes": ["No value is given. In r²SCAN it has an imaginary harmonic phonon, of 4.3i meV at Γ. The crystal may distort, or be held by its atoms' own motion, or the functional may be wrong. A mode this small can also come from too few k-points. Over the two modes of that frequency, Ge has 57% of the atoms' mean square displacement and Zn 43%. That displacement is 100% in the plane of a and b. Of the mean square motion between Ge and its nearest neighbours (Zn and Ge), nearly all is across the bonds. The run stops at the first phonon past about 2.5i meV, so any that it hadn't reached may be more strongly imaginary."]}, "run_times": {"this_property": ["r²SCAN single point, 2 runs (5 atoms): 5 s (128 k-points) and 8 s (864 k-points) on 4 vCPUs (AMD EPYC).", "r²SCAN relaxation (5 atoms, 400 k-points, 2 steps): 9 s on 4 vCPUs (AMD EPYC).", "r²SCAN DFPT electron–phonon coupling with its ground state, Boltzmann resistivity and Eliashberg equations, stopped early after an imaginary phonon (5 atoms, 432 k-points, 16-point q-mesh): 2.2 min on 16 vCPUs (AMD EPYC).", "Together these used 37 vCPU-minutes."]}}